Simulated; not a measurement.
{"formula": "Sr3InO", "space_group": "C2/c", "property": "optical response and colour of a metal", "method": {"name": "r²SCAN+rVV10", "program": "dft", "known_error": "In our tests on 21 metals, its reflectance near 633 nm missed the measured one by 4 percentage points in the median, but by 19 to 28 in copper, TiN and AuAl₂, and in an earlier test by 38 in VN."}, "notes": ["The spectrum is that of independent particles, without local fields or spin–orbit coupling. The free electrons' damping isn't calculated, but taken as 0.1 eV. The transitions between bands are smeared by 0.1 eV, and their lifetimes, which would smooth peaks and dips, are left out.", "A reflectance is a flat surface's at normal incidence, and the colour is that of its mirror reflection in daylight. They and ε are means over polarisations. The film is free-standing and has that mean ε, and the sunlight is AM1.5G. The sphere is far smaller than the wavelength, and a value for a range is a mean over photon energy.", "The lowest plasmon is taken as the first energy at which ε₁ rises through zero with an ε₂ under 2, or under 5 if that zero is sharp. The strongest peak of energy loss can lie far higher."], "structure": {"cell": {"a": 7.365, "b": 12.674, "c": 6.996, "beta": 102.85}, "sites": [["Sr", "4e", 0, 0.2375, 0.25], ["Sr", "8f", 0.2179, 0.0382, 0.0039], ["In", "4e", 0, 0.7325, 0.25], ["O", "4e", 0, 0.0496, 0.25]], "relaxed_in": "r²SCAN+rVV10", "starting_structure": "a calculated one from the Alexandria database"}, "values": {"unscreened_plasma_energy_of_free_electrons_eV": 2.49, "least_unscreened_plasma_energy_over_polarisations_eV": 0.8, "polarisation_of_plasmon_and_onset": "in the direction in which the crystal conducts best", "lowest_plasmon_eV": 7.59, "interband_onset_eV": null, "reflectance_percent": {"450 nm": 38, "550 nm": 42, "633 nm": 46, "650 nm": 46}, "permittivity_at_633_nm": {"ε1": -2.2, "ε2": 7.8}, "interband_ε2": {"0.5 eV": 30, "0.75 eV": 25, "1 eV": 21, "1.25 eV": 13, "1.5 eV": 11, "2 eV": 7.5, "3 eV": 4.9, "5 eV": 3.4}, "plasmonic_quality_−ε1/ε2_at_633_nm": 0.29, "colour_CIELAB": {"L*": 71, "a*": 4, "b*": 7, "C*": 8}, "sunlight_absorbed_by_an_opaque_piece_percent": 51, "daylight_through_a_10_nm_film_percent": 55, "width_of_hyperbolic_range_eV": 0.14, "absorption_of_a_small_sphere_in_water_um2_per_um3": {"400 to 700 nm": 37, "700 to 1350 nm": 12}, "mean_interband_ε2_from_800_to_2500_nm": 20}, "ground_state": {"method": "r²SCAN+rVV10", "program": "dft", "energy_above_hull_meV_per_atom": 114, "magnetic_order": "none"}, "notes_on_the_results": {"notes": ["The free electrons' plasma energy is 2.49 eV (3.5 at 48° from a, 2.3 at 35° from c and 0.8 along b). The plasmon is given for light polarised in the direction in which the crystal conducts best. That polarisation's ε₁ first rises through zero at 2.31 eV, but with an ε₂ of 4.8 that is too damped to count as a plasmon. With such a loss a zero counts only if its width is under a fifth of its energy, and this one's width is 0.89 eV. The lowest zero that is sharp, or has little loss, is the plasmon at 7.59 eV.", "Up to 8 eV, the mean ε₂ of the transitions between bands has a local peak of 3.3 at 4.8 eV. For light polarised in the direction in which the crystal conducts best, the ε₂ of the transitions between bands is already over 1 at 0.3 eV, the lowest energy that is looked at, so no onset is given. A clear window, in which it stays under 1 just above the plasmon, is looked for only where the plasmon lies under 5 eV.", "At 633 nm, by axis, ε is −6.7 + 10i along b, −2.7 + 5.4i nearly perpendicular to the ab plane and 2.6 + 7.5i at 7° from a. Depending on the polarisation, the reflectance runs from 32 to 60%, a contrast of 28 points.", "Between 0.5 and 5 eV, a small sphere of it in water absorbs with its most prominent peak at 3.60 eV, where its cross-section for each volume is 64 μm² per μm³ and ε is −1.3 + 3.1i for the polarisation that absorbs most. The sphere's plasmon needs ε₁ near −3.5 and a small ε₂.", "From 0.3 eV, the lowest energy that is looked at, to 0.44 eV the crystal is hyperbolic: ε₁ is negative for one polarisation and positive for another, and in both larger in size than ε₂. The loss matters least at 0.33 eV, where ε is −99 + 59i at 42° from a and 48 + 28i along b. Its upper end is set by the positive ε₁, and just beyond it ε is 41 + 43i along b.", "The remaining notes are on the crystal's structure and ground state.", "The crystal lies 114 meV per atom above another structure of this formula, one from OQMD in space group Pm-3m."]}, "run_times": {"this_property": ["r²SCAN+rVV10 single point with independent-particle optics (10 atoms, 192 k-points, 166 bands, k·p interpolation between the k-points): 65 s on 16 vCPUs (AMD EPYC)."]}}